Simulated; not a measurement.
{"formula": "LaSc2Au4Al", "space_group": "R-3m", "property": "electric field gradients and quadrupole couplings", "method": {"name": "r²SCAN", "program": "dft", "known_error": "In our tests on 74 crystals, 83 quadrupole couplings of various elements lay typically 10% from the measured ones, and within 25% four times in five, though small ones can be far off."}, "notes": ["Spin–orbit coupling is left out, which can move the gradients at and beside Au. In our tests it moved some heavy elements' by next to nothing, and Bi's in Bi₂Se₃ by over half."], "caution": "Some of these results are doubtful; see the notes after them.", "structure": {"cell": {"a": 4.639, "c": 27.278}, "sites": [["La", "3a", 0, 0, 0], ["Sc", "6c", 0, 0, 0.2337], ["Au", "6c", 0, 0, 0.1258], ["Au", "6c", 0, 0, 0.4014], ["Al", "3b", 0, 0, 0.5]], "relaxed_in": "r²SCAN", "starting_structure": "a calculated one from the Alexandria database"}, "values": {"sites": null}, "ground_state": {"method": "r²SCAN", "program": "dft", "energy_above_hull_meV_per_atom": 83, "magnetic_order": "none"}, "notes_on_the_results": {"notes": ["The gradients are for atoms at rest. Vzz is the tensor's principal value of largest size, in 10²¹ V/m², and η its asymmetry. C_Q is the size of eQVzz/h, for ¹⁹⁷Au, which has spin 3/2 and Q = +547 mb (Stone, IAEA, INDC(NDS)-0833, 2021). A site's number counts its element's sites in the structure's order. None is given as a value, since a gradient at Au didn't settle.", "The gradient at Au1 didn't settle, since its Vzz of about +0.10 changes by 0.07 on a coarser mesh of k-points.", "At Au2, Vzz = −12.5 along c (towards a neighbouring Al) and η = 0, so ¹⁹⁷Au has C_Q = 166 MHz and its NQR line at 82.8 MHz.", "By Löwdin's projections, Au2's d orbitals hold 9.57 electrons, and dxy + dx²−y² − (dxz + dyz)/2 − dz² is −0.01, with z along the axis of Vzz. These counts move charge from anions to cations, so they compare only between sites with like neighbours, and to about 0.03 electron. A positive imbalance makes Vzz more positive, but uneven p orbitals, which aren't counted, often outweigh it.", "Vzz at other sites: La −5.82, Sc +4.60, Al −1.21.", "At another element's site that isn't called unsure, a coarser mesh of k-points may change the gradient by up to a quarter, or by 0.04 × 10²¹ V/m² where it is small."]}, "run_times": {"this_property": ["r²SCAN single point with electric field gradients, 2 runs (8 atoms, 800 eV cutoff): 34 s (1,323 k-points) and 1.8 min (2,700 k-points) on 16 vCPUs (Intel Xeon).", "r²SCAN single point (8 atoms, 578 k-points): 46 s on 4 vCPUs (Intel Xeon).", "Together these used 41 vCPU-minutes."]}}